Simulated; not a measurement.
{"series": "The ions of BMeₙ(NMe3), in the gas", "what_changes": "the number of Me ligands, n", "about": "These values are gathered from the members' own records, and the series may have further members that aren't given here. A pair of members is compared in the methods that have both. The methods disagree on it if two put it in opposite orders, each by more than any stated margin, and it's otherwise too close to tell if one is within that margin. Signs are counted likewise. A percentage is null where the mean size is within the margin. Agreement between methods doesn't show that they're right.", "quantities": [{"quantity": "the vertical ionisation energy, in eV", "methods_and_checks": ["Single points in PySCF, in a triple-zeta basis with diffuse functions (quadruple zeta for CCSD(T)), on ωB97X-D3(BJ) structures, with a shared spin–orbit shift and, unless the value is vertical, zero-point energy. A member may never have been made. The check that follows covers only the members that are marked as within it. On 58 measured vertical ionisation energies of main-group molecules (all closed-shell, and mostly halides, hydrides and organics), ωB97M-V is off by a mean of 0.14 eV (1.3%), which passes the limit of 3% that was set beforehand, as do its trends."], "members": [{"member": "B(NMe3)", "ωB97M-V": 5.25, "PBE0-D3(BJ)": 5.54, "r²SCAN-D4": 5.65, "B2GP-PLYP-D3(BJ)": 5.36, "CCSD(T)": 5.29}, {"member": "BMe(NMe3)", "ωB97M-V": 5.86, "PBE0-D3(BJ)": 5.59, "r²SCAN-D4": 5.52, "B2GP-PLYP-D3(BJ)": 5.65, "CCSD(T)": 5.88}, {"member": "BMe2(NMe3)", "ωB97M-V": 4.96, "PBE0-D3(BJ)": 5.16, "r²SCAN-D4": 5.25, "B2GP-PLYP-D3(BJ)": 5.03, "CCSD(T)": 5.1}, {"member": "BMe3(NMe3)", "ωB97M-V": 9.36, "PBE0-D3(BJ)": 9.11, "r²SCAN-D4": 8.95, "B2GP-PLYP-D3(BJ)": 9.34, "CCSD(T)": 9.49}], "agreement": {"margin": 0.05, "all methods": {"on_each_member's_sign": {"agree": 4, "disagree": 0}, "on_each_pair's_order": {"agree": 5, "disagree": 1}}, "PBE0-D3(BJ) against ωB97M-V": {"on_each_member's_sign": {"agree": 4, "disagree": 0}, "on_each_pair's_order": {"agree": 5, "disagree": 0, "too_close_to_tell": 1}, "mean_difference": -0.0075, "mean_absolute_difference_as_percent_of_the_mean_size": 4.0, "mean_absolute_difference_in_changes_between_members_as_percent_of_their_mean_size": 15.4}, "r²SCAN-D4 against ωB97M-V": {"on_each_member's_sign": {"agree": 4, "disagree": 0}, "on_each_pair's_order": {"agree": 5, "disagree": 1}, "mean_difference": -0.015, "mean_absolute_difference_as_percent_of_the_mean_size": 5.7, "mean_absolute_difference_in_changes_between_members_as_percent_of_their_mean_size": 22.2}, "B2GP-PLYP-D3(BJ) against ωB97M-V": {"on_each_member's_sign": {"agree": 4, "disagree": 0}, "on_each_pair's_order": {"agree": 6, "disagree": 0}, "mean_difference": -0.0125, "mean_absolute_difference_as_percent_of_the_mean_size": 1.6, "mean_absolute_difference_in_changes_between_members_as_percent_of_their_mean_size": 7.6}, "CCSD(T) against ωB97M-V": {"on_each_member's_sign": {"agree": 4, "disagree": 0}, "on_each_pair's_order": {"agree": 6, "disagree": 0}, "mean_difference": 0.0825, "mean_absolute_difference_as_percent_of_the_mean_size": 1.3, "mean_absolute_difference_in_changes_between_members_as_percent_of_their_mean_size": 3.3}}}, {"quantity": "the adiabatic ionisation energy, in eV", "methods_and_checks": ["Single points in PySCF, in a triple-zeta basis with diffuse functions (quadruple zeta for CCSD(T)), on ωB97X-D3(BJ) structures, with a shared spin–orbit shift and, unless the value is vertical, zero-point energy. A member may never have been made. Each ion has the lowest form that any start reached. Other isomers weren't searched for, and may lie lower. The check that follows covers only the members that are marked as within it. On 34 measured adiabatic ionisation energies of main-group molecules (mostly small hydrides, halides and alkyls, and none of Ga, In, Sn or Zn), ωB97M-V is off by a mean of 0.16 eV (1.6%), which passes the limit of 3% that was set beforehand, as do its trends."], "members": [{"member": "B(NMe3)", "ωB97M-V": 5.05, "PBE0-D3(BJ)": 5.34, "r²SCAN-D4": 5.45, "B2GP-PLYP-D3(BJ)": 5.16, "CCSD(T)": 5.12}, {"member": "BMe(NMe3)", "ωB97M-V": 5.3, "PBE0-D3(BJ)": 5.03, "r²SCAN-D4": 4.96, "B2GP-PLYP-D3(BJ)": 5.08, "CCSD(T)": 5.34}, {"member": "BMe2(NMe3)", "ωB97M-V": 4.07, "PBE0-D3(BJ)": 4.27, "r²SCAN-D4": 4.35, "B2GP-PLYP-D3(BJ)": 4.13, "CCSD(T)": 4.23}, {"member": "BMe3(NMe3)", "ωB97M-V": 8.13, "PBE0-D3(BJ)": 8.0, "r²SCAN-D4": 7.88, "B2GP-PLYP-D3(BJ)": 8.06, "CCSD(T)": 8.21}], "agreement": {"margin": 0.05, "all methods": {"on_each_member's_sign": {"agree": 4, "disagree": 0}, "on_each_pair's_order": {"agree": 5, "disagree": 1}}, "PBE0-D3(BJ) against ωB97M-V": {"on_each_member's_sign": {"agree": 4, "disagree": 0}, "on_each_pair's_order": {"agree": 5, "disagree": 1}, "mean_difference": 0.0225, "mean_absolute_difference_as_percent_of_the_mean_size": 3.9, "mean_absolute_difference_in_changes_between_members_as_percent_of_their_mean_size": 16.2}, "r²SCAN-D4 against ωB97M-V": {"on_each_member's_sign": {"agree": 4, "disagree": 0}, "on_each_pair's_order": {"agree": 5, "disagree": 1}, "mean_difference": 0.0225, "mean_absolute_difference_as_percent_of_the_mean_size": 5.6, "mean_absolute_difference_in_changes_between_members_as_percent_of_their_mean_size": 22.1}, "B2GP-PLYP-D3(BJ) against ωB97M-V": {"on_each_member's_sign": {"agree": 4, "disagree": 0}, "on_each_pair's_order": {"agree": 5, "disagree": 1}, "mean_difference": -0.03, "mean_absolute_difference_as_percent_of_the_mean_size": 2.0, "mean_absolute_difference_in_changes_between_members_as_percent_of_their_mean_size": 9.0}, "CCSD(T) against ωB97M-V": {"on_each_member's_sign": {"agree": 4, "disagree": 0}, "on_each_pair's_order": {"agree": 6, "disagree": 0}, "mean_difference": 0.0875, "mean_absolute_difference_as_percent_of_the_mean_size": 1.6, "mean_absolute_difference_in_changes_between_members_as_percent_of_their_mean_size": 3.0}}}, {"quantity": "the peak of the total cross section for ionisation by electrons, in Å²", "methods_and_checks": ["The binary-encounter-Bethe (BEB) model, on PySCF's Hartree–Fock orbitals with its threshold moved to DFT's ionisation energy, or on G₀W₀'s levels from ωB97X-D3(BJ). Both have core potentials beyond Ne. On 13 measured peak cross sections of main-group molecules (etchants, CO2 and halides of Si, Ga, Ge and Sn), BEB on Hartree–Fock's levels is off by a mean of 1.54 Å² (20.6%), and it misses the limits that were set beforehand (20% in values, 50% in their differences, and 85% of those with the right sign). On those 13, BEB on G₀W₀'s levels is off by 22.7%, and misses the limits too. On 7 more (alcohols, oxides of nitrogen and C2H2), which are too few to judge, the two are off by 12.5% and 20.6%, or 16.1% and 19.5% with a rough value for SiMe4."], "members": [{"member": "B(NMe3)", "BEB on Hartree–Fock's levels": 13.4, "BEB on G₀W₀'s levels": 14.5}, {"member": "BMe(NMe3)", "BEB on Hartree–Fock's levels": 16.5, "BEB on G₀W₀'s levels": 18.1}, {"member": "BMe2(NMe3)", "BEB on Hartree–Fock's levels": 19.4, "BEB on G₀W₀'s levels": 21.4}, {"member": "BMe3(NMe3)", "BEB on Hartree–Fock's levels": 21.8, "BEB on G₀W₀'s levels": 24.0}], "agreement": {"BEB on G₀W₀'s levels against BEB on Hartree–Fock's levels": {"on_each_member's_sign": {"agree": 4, "disagree": 0}, "on_each_pair's_order": {"agree": 6, "disagree": 0}, "mean_difference": 1.73, "mean_absolute_difference_as_percent_of_the_mean_size": 9.7, "mean_absolute_difference_in_changes_between_members_as_percent_of_their_mean_size": 13.2}}}, {"quantity": "the mean static electronic polarisability, in Å³", "methods_and_checks": ["ωB97M-V without its VV10 term, in PySCF, with all electrons in x2c-TZVPPall and diffuse functions. The polarisability is the electronic part alone, from the dipole in small static fields. The check that follows covers only the members that are marked as within it. On 16 measured polarisabilities (of hydrides, halides, three metallocenes and OsO4), ωB97M-V is off by a mean of 0.31 Å³ (3.6%), which passes the limit of 6% that was set beforehand, as do its trends."], "members": [{"member": "B(NMe3)", "ωB97M-V": 12.3}, {"member": "BMe(NMe3)", "ωB97M-V": 14.0}, {"member": "BMe2(NMe3)", "ωB97M-V": 15.2}, {"member": "BMe3(NMe3)", "ωB97M-V": 15.1}]}]}